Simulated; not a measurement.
{"title": "Selective deposition: a molecule's loss from a full layer of Et₂S [diethyl sulfide] on bare TiN(100), by heat", "notation": "A star marks what is bound to the surface. Where an atom or a bond is called the face's, it may be the layer's.", "scope": "Only a few sorts of loss were searched, and “the by-product” is whatever leaves the layer. The molecule's going back as it came isn't among them. What a scission leaves on the metal wasn't followed further. No other isomer of what leaves was searched.", "series": [{"series": "Selective deposition: a molecule's loss from a layer of Et₂S [diethyl sulfide] on each surface, by heat", "what_changes": "the surface"}, {"series": "Selective deposition: a molecule's loss from a layer of each inhibitor on bare TiN(100), by heat", "what_changes": "the inhibitor"}], "method": {"slab": "The slab was cut from the bulk crystal, with 4 atomic layers. The lowest 2 are held at the bulk's places. Its pattern was then repeated in a wider cell. It carries a layer of C₂H₅S and C₂H₅ from Et₂S, held by S–Ti bonds (Et₂S → C₂H₅S* + C₂H₅*), with 4 in the cell, or 2.2 per nm². Learned potentials proposed that packing, and it's full by our own criterion. For each sort of loss up to three molecules were tried, from the half that the potential finds better held (or the nearest pairs, for a disulfide), and the easiest is given. A weaker one may go sooner, and the last ones later. For this record DFT relaxed all but the 80 held atoms of the slab's 220 (Ti₈₀C₁₆H₄₀N₈₀S₄), in a periodic cell of 13.36 by 13.36 Å at 90° (1.78 nm²) that is 27.5 Å high.", "dft": "Plane-wave PAW DFT, with a cutoff of 510 eV (around which the plane waves fade out), a 2×2 mesh of k-points shifted from Γ by 0.5 and 0.5 of a step, Gaussian smearing of 0.2 eV and a dipole correction. Each gas is one molecule in a box, at the same cutoff. Structures were converged on r²SCAN+rVV10's own forces, to 0.03 eV/Å unless a doubt says otherwise, by our optimiser, in which a learned potential only chooses the next point. Each energy is then a single point with a search for lower electronic states, magnetic ones included. The values in optB88-vdW, rev-vdW-DF2 and RPBE are such single points on r²SCAN+rVV10's structures, and not those methods' own minima or saddles. RPBE has no dispersion term, so can put a state that dispersion binds, as it does a large adsorbed molecule, far too high.", "search_for_reactions": "The sorts of reaction were chosen by rule, from the molecule's groups and the face's sites. Each was searched with the potential PET-MAD (PET-MAD-S 1.6, learned from r²SCAN without spin), with D3(BJ) added, from many conformers at a few sites of each kind, by climbing from half-made bonds and by driving them. DFT followed the likeliest paths of the likeliest sorts, going by their tops and by how firmly their products are held. A product is its own path's, and a lower one may lie at another site. A saddle has a negative curvature in DFT, and was followed down on both sides. No barrier was searched for between the layer and a path's own start. A lower path, or another reaction altogether, may exist.", "warnings": "The optimiser's points go through the program's interface for dynamics, which can warn of a trajectory's energy whenever the search jumps to an unrelated structure. A real change of electronic state at a given structure shows against its single point, and is then listed as a doubt.", "states": "All of these are r²SCAN+rVV10's, unless a key names another method. An atom's number is its place in the cell, and a bonded neighbour is any atom within about 1.3 times the sum of the covalent radii, which at a saddle can be a mere contact. Energies count from the surface before the step, with any arriving gas far away. An imaginary wavenumber is from DFT's curvature along a direction that the optimiser's model gave, so its size is a lower limit. Atoms' moments are Hirshfeld's. The dipole is the whole cell's, and is positive where its positive end is on top. Lists of vibrations hold the other atoms still, and so can give a smaller imaginary one. Positions are those of the molecule and the atoms that hold it, with the vacuum along +z."}, "known_errors": ["This method's transition states missed our check against measurements: r²SCAN+rVV10 put 18 of 19, mostly of small molecules on silicon and metals, lower against the gas than experiments do, and was off by 0.38 eV on average (76% of their mean size, or 3.7 decades in a rate at 250 °C), and rev-vdW-DF2 by 0.30 eV (59%). A second check judged r²SCAN+rVV10's mean errors by pass marks that we fixed beforehand. Its measurements are mostly of small molecules, and its desorptions mostly of weakly bound ones, near 200 K. The 55 free-energy barriers to desorption from metals were 22% off, mostly too high, which passes, but is no better than guessing one value for all (rev-vdW-DF2 was 30% off, mostly too low, and misses). Without Au and Ag r²SCAN+rVV10's error is 32%, which would miss. The 31 on bare oxides and graphite were 18% off, which passes (rev-vdW-DF2 was 29% off, and misses). The 20 prefactors of desorption were 1.5 decades off, mostly too high, which only just passes, but is no better than guessing one value for all. The 16 free-energy barriers to a first reaction on metals were 26% off, mostly too low, which misses (rev-vdW-DF2 was 26% off, mostly too low, and misses). The 14 free-energy barriers to a layer's decomposition on metals were 51% off, mostly too high, which misses, and is no better than guessing one value for all (rev-vdW-DF2 was 50% off, and misses). The worst was four times too high, in a perfect layer that left its fragments no free site, and 3 more layers gave no value. The 10 chances that a precursor reacts at a collision were 4.2 decades off, too high in 8, which misses, and is no better than guessing one value for all (rev-vdW-DF2 was 4.0 decades off, too high in 8, and misses). About half of those references are our estimates from the dose that saturates a face, whereas the calculation is for its best site. The 12 chances that H₂ or CH₄ reacts at a collision with a metal were 1.6 decades off, too high in 12, which passes (rev-vdW-DF2 was 1.0 decades off, too high in 10, and passes). The 43 full layers' densities were 27% off, which misses. On metals the outcome was right for 42 of 43 molecules that react on heating, and 18 of 27 that leave whole, which misses. Another 5 of its slowest cases hadn't ended. No rate was checked for a precursor of Mo, Ru or Hf, on a native oxide, or for any precursor on a layer.", "Outside the rates, energies are electronic ones, extrapolated to no smearing, with no zero-point, thermal or entropy terms and no spin–orbit coupling. They hold for this slab and coverage, and the slab's size wasn't varied for this case.", "The layer is one small, perfect patch, and its neighbours' rearranging adds noise to every energy. A molecule beside a gap, a step or an earlier loss may go much sooner. One that has made further bonds to the face or to its neighbours, which this layer leaves out, may go much later.", "These are calculated steps on ideal slabs, and no forecast of whether or where a film grows, even where the methods agree. A rule that we built on such steps called 22 of 50 published cases of selective deposition rightly (44%), where always saying “no selectivity” gets 25."], "doubts": ["Some of these results are doubtful; see the notes after them."], "reactions": [{"sort": "S–C scission", "equation": "C₂H₅S* → C₂H₅* + S*", "reacting_bonds": {"where_the_path's_search_began": "with the C brought to a Ti atom bonded to five N, for the second molecule that was tried", "bonds_to_break": ["S161–C162"], "pairs_that_the_search_drew_together": ["C162–Ti128"]}, "outcome": "One saddle was found on the path.", "reference": "Its energies count from another form of the surface, 0.03 eV below the prepared one in r²SCAN+rVV10.", "values": [{"quantity": "energy of the highest saddle, from the surface before it", "eV": {"r²SCAN+rVV10": 1.59, "optB88-vdW": 1.6, "rev-vdW-DF2": 1.7, "RPBE": 1.8}, "agreement": "The slab's 3 methods with dispersion agree on the sign, and span 0.11 eV, or 7% of r²SCAN+rVV10's value. RPBE, without dispersion, has the same sign as r²SCAN+rVV10."}, {"quantity": "reaction energy with all the products on the surface, from the surface before it", "eV": {"r²SCAN+rVV10": 0.56, "optB88-vdW": 0.66, "rev-vdW-DF2": 0.79, "RPBE": 0.94}, "agreement": "The slab's 3 methods with dispersion agree on the sign, and span 0.23 eV, or 41% of r²SCAN+rVV10's value. RPBE, without dispersion, has the same sign as r²SCAN+rVV10."}], "states": [{"state": "the path's start", "is": "a minimum", "energy_eV": 0.0, "lengths_Å": {"S161–C162": 1.83, "C162–Ti128": 3.09}}, {"state": "the saddle", "is": "a saddle", "energy_eV": 1.59, "lengths_Å": {"S161–C162": 2.71, "C162–Ti128": 2.75}, "imaginary_wavenumber_per_cm": 282, "bonded_neighbours_Å": {"Ti128": "N108 2.05, N158 2.12, N159 2.12, N146 2.12, N147 2.13", "S161": "Ti123 2.17", "C162": "H164 1.08, H165 1.08, C163 1.48"}, "bader_charges_e": {"Ti128": 1.88, "S161": -0.8, "C162": -0.16}, "moments_muB": {"cell": 0.88, "Ti128": 0.06, "S161": -0.03, "C162": 0.48}, "work_function_eV": 4.09, "dipole_e_Å": -1.56}, {"state": "the path's end", "is": "a minimum", "energy_eV": 0.56, "lengths_Å": {"S161–C162": 3.59, "C162–Ti128": 2.14}, "bonded_neighbours_Å": {"Ti128": "N158 2.10, N159 2.11, N146 2.15, N147 2.16, N108 2.26, C162 2.14", "S161": "Ti123 2.13", "C162": "H165 1.09, H164 1.09, C163 1.52, Ti128 2.14"}, "bader_charges_e": {"Ti128": 1.95, "S161": -0.85, "C162": -0.36}, "work_function_eV": 4.25, "dipole_e_Å": -1.72}], "vibrations_at_its_top": {"method": "r²SCAN+rVV10, harmonic, with imaginary wavenumbers written as negative", "moving_atoms": "CH3S", "zero_point_energy_less_the_reactants_eV": -0.09, "wavenumbers_per_cm": [3269, 3134, 2914, 1455, 1167, 1061, 1015, 773, 537, 471, 377, 302, 191, 116, -219]}, "positions_Å": {"the saddle": "N108 0.01 6.67 10.27; Ti123 -1.33 9.39 12.72; Ti128 0.00 6.67 12.31; N146 -0.67 4.66 12.39; N147 2.02 6.00 12.39; N158 -2.01 7.35 12.34; N159 0.69 8.68 12.34; S161 -1.24 9.48 14.89; C162 -0.17 6.99 15.04; C163 -0.18 6.46 16.43; H164 0.68 7.55 14.67; H165 -1.05 6.83 14.43", "the path's end": "N108 0.01 6.67 10.26; Ti123 -1.33 9.39 12.78; Ti128 -0.01 6.69 12.52; N146 -0.68 4.65 12.34; N147 2.03 6.01 12.34; N158 -2.00 7.34 12.37; N159 0.68 8.68 12.36; S161 -1.28 9.63 14.90; C162 0.17 6.35 14.63; C163 0.85 5.06 15.05; H164 0.69 7.23 15.03; H165 -0.84 6.41 15.02"}}, {"sort": "loss of an alkene", "equation": "C₂H₅S* → C₂H₄ + S* + H*", "reacting_bonds": {"where_the_path's_search_began": "with a hydrogen going to an N atom bonded to five Ti, for the second molecule that was tried", "bonds_to_form": ["H166–N159"], "bonds_to_break": ["S161–C162", "C163–H166"]}, "outcome": "Two saddles were found on the path.", "values": [{"quantity": "energy of the highest saddle, from the surface before it", "eV": {"r²SCAN+rVV10": 1.96, "optB88-vdW": 1.89, "rev-vdW-DF2": 1.89, "RPBE": 1.97}, "agreement": "The slab's 3 methods with dispersion agree on the sign, and span 0.07 eV, or 4% of r²SCAN+rVV10's value. RPBE, without dispersion, has the same sign as r²SCAN+rVV10."}, {"quantity": "reaction energy with all the products on the surface, from the surface before it", "eV": {"r²SCAN+rVV10": 1.52, "optB88-vdW": 1.44, "rev-vdW-DF2": 1.5, "RPBE": 1.54}, "agreement": "The slab's 3 methods with dispersion agree on the sign, and span 0.08 eV, or 5% of r²SCAN+rVV10's value. RPBE, without dispersion, has the same sign as r²SCAN+rVV10."}, {"quantity": "reaction energy with the by-product in the gas, from the surface before it", "eV": {"r²SCAN+rVV10": 1.98, "optB88-vdW": 1.88, "rev-vdW-DF2": 1.86, "RPBE": 0.96}, "agreement": "The slab's 3 methods with dispersion agree on the sign, and span 0.12 eV, or 6% of r²SCAN+rVV10's value. RPBE, without dispersion, has the same sign as r²SCAN+rVV10."}, {"quantity": "desorption energy of the by-product, which includes the surface's relaxation afterwards, with no barrier searched for", "eV": {"r²SCAN+rVV10": 0.47, "optB88-vdW": 0.44, "rev-vdW-DF2": 0.36, "RPBE": -0.58}, "agreement": "The slab's 3 methods with dispersion agree on the sign, and span 0.11 eV, or 23% of r²SCAN+rVV10's value. RPBE, without dispersion, has the opposite sign to r²SCAN+rVV10."}], "states": [{"state": "saddle 2", "is": "a saddle", "energy_eV": 1.96, "lengths_Å": {"H166–N159": 1.04, "S161–C162": 2.37, "C163–H166": 2.63}, "angles_deg": {"C163–H166–N159": 118}, "imaginary_wavenumber_per_cm": 296, "bonded_neighbours_Å": {"N159": "H166 1.04, Ti89 2.18, Ti129 2.21, Ti124 2.21, Ti128 2.23, Ti123 2.26", "S161": "Ti123 2.23", "C162": "H164 1.08, H165 1.08, C163 1.39", "C163": "H168 1.08, H167 1.08, C162 1.39, Ti128 2.39", "H166": "N159 1.04"}, "bader_charges_e": {"N159": -1.7, "S161": -0.8, "C162": -0.01, "C163": -0.28, "H166": 0.41}, "work_function_eV": 4.04, "dipole_e_Å": -1.51, "other_bonds_since_the_reactants": "Ti128–C163 formed"}, {"state": "the path's end", "is": "a minimum", "energy_eV": 1.52, "lengths_Å": {"H166–N159": 1.04, "S161–C162": 3.34, "C163–H166": 3.68}, "bonded_neighbours_Å": {"N159": "H166 1.04, Ti89 2.21, Ti124 2.22, Ti129 2.23, Ti128 2.24, Ti123 2.25", "S161": "Ti123 2.15", "C162": "H164 1.08, H165 1.08, C163 1.34", "C163": "H168 1.09, H167 1.09, C162 1.34", "H166": "N159 1.04"}, "bader_charges_e": {"N159": -1.7, "S161": -0.89, "C162": -0.11, "C163": -0.11, "H166": 0.4}, "work_function_eV": 4.12, "dipole_e_Å": -1.59}, {"state": "the surface after the step", "is": "a minimum", "lengths_Å": {"H166–N159": 1.05}, "bonded_neighbours_Å": {"N159": "H166 1.05, Ti89 2.19, Ti128 2.21, Ti129 2.22, Ti124 2.22, Ti123 2.24", "S161": "Ti123 2.15", "H166": "N159 1.05"}, "bader_charges_e": {"N159": -1.71, "S161": -0.89, "H166": 0.41}, "work_function_eV": 4.23, "dipole_e_Å": -1.7}]}], "rates": {"about": "Rates are by transition-state theory, from each named method's energies on r²SCAN+rVV10's structures, with a value for each temperature. The spread is the range of the methods' logarithms. rev-vdW-DF2 and optB88-vdW are close kin, so their agreement shows little. Gases are ideal, with their translation, rigid rotation, symmetry number and spin. Calculated vibrations are r²SCAN+rVV10's harmonic ones, of the whole molecule and of the surface's light atoms that it engages. A small imaginary one counts as real, and any under 50 cm⁻¹ is raised to that. Estimated vibrations come from a rule of ours, which turns a gas's rigid motions into soft vibrations and is fitted to calculated ones, so their prefactors are only typical ones. On 919 calculated states, most of them outside that fit, it misses the free energy's thermal part by 12% on average (about 13-fold in a rate at 280 °C), and by far more with bulky ligands, so it's shifted to match a like calculated state where there is one. Every site is taken to cover 0.2 nm², to match the calculated one, to ignore its neighbours and to trap each molecule that strikes it while it's empty. Desorption follows from that by detailed balance. “At once” marks a constant over kT/h, about 10¹³ s⁻¹, where this theory fails and no spread is given. A reaction's rate is how fast an unreacted site is converted for good, if that were its only reaction. A product can fall back until its by-product leaves, or until a further step uses it up, which is assumed to take a second. Only the time that a site spends unreacted is counted, so a rate can exceed that step's. A layer's group that leaves as a molecule counts as lost only once it's in the gas. Tunnelling, other conformers and a weakly bound molecule's free gliding are left out, so the spread isn't the whole error. These are single steps on an ideal face, and not rates of growth.", "celsius": [150, 250, 350, 450], "reactions": [{"equation": "C₂H₅S* → C₂H₅* + S*", "note": "By r²SCAN+rVV10 at 150 °C its product mostly falls back, so its rate rests on the assumed further step, and would be higher if that is quicker, as when its parts move apart on the metal or one of them desorbs.", "vibrations": "calculated and estimated", "over_its_transition_state": {"log10_prefactor_per_second_at_250_C": 13.5, "arrhenius_activation_energy_eV_at_250_C": {"r²SCAN+rVV10": 1.56, "rev-vdW-DF2": 1.66, "optB88-vdW": 1.57}, "log10_rate_constant_per_second": {"r²SCAN+rVV10": [-5.0, -1.5, 1.0, 2.7], "rev-vdW-DF2": [-6.3, -2.5, 0.1, 2.0], "optB88-vdW": [-5.2, -1.6, 0.8, 2.6], "spread": [1.3, 1.0, 0.9, 0.7]}}, "log10_reverse_rate_constant_per_second": {"r²SCAN+rVV10": [0.6, 3.1, 4.7, 6.0], "rev-vdW-DF2": [2.2, 4.3, 5.8, 6.9], "optB88-vdW": [1.7, 4.0, 5.5, 6.6], "spread": [1.6, 1.2, 1.1, 0.9]}, "log10_rate_of_first_reaching_its_product_per_site_per_second": {"r²SCAN+rVV10": [-5.0, -1.5, 1.0, 2.7], "rev-vdW-DF2": [-6.3, -2.5, 0.1, 2.0], "optB88-vdW": [-5.2, -1.6, 0.8, 2.6], "spread": [1.3, 1.0, 0.9, 0.7]}, "log10_rate_per_site_per_second_if_it_were_the_only_reaction": {"r²SCAN+rVV10": [-5.7, -4.5, -3.8, -3.3], "rev-vdW-DF2": [-8.4, -6.8, -5.7, -4.9], "optB88-vdW": [-6.9, -5.5, -4.6, -4.0], "spread": [2.7, 2.3, 1.9, 1.6]}}, {"equation": "C₂H₅S* → C₂H₄ + S* + H*", "vibrations": "estimated", "over_its_transition_state": {"log10_prefactor_per_second_at_250_C": 13.5, "arrhenius_activation_energy_eV_at_250_C": {"r²SCAN+rVV10": 1.92, "rev-vdW-DF2": 1.86, "optB88-vdW": 1.85}, "log10_rate_constant_per_second": {"r²SCAN+rVV10": [-9.3, -5.0, -2.0, 0.2], "rev-vdW-DF2": [-8.6, -4.3, -1.5, 0.6], "optB88-vdW": [-8.5, -4.3, -1.5, 0.6], "spread": [0.8, 0.7, 0.5, 0.4]}}, "log10_reverse_rate_constant_per_second": {"r²SCAN+rVV10": [7.7, 8.8, 9.6, 10.1], "rev-vdW-DF2": [8.3, 9.3, 9.9, 10.4], "optB88-vdW": [7.6, 8.7, 9.5, 10.0], "spread": [0.7, 0.6, 0.4, 0.4]}, "desorption_of_its_by_product": {"log10_prefactor_per_second_at_250_C": 15.6, "arrhenius_activation_energy_eV_at_250_C": {"r²SCAN+rVV10": 0.42, "rev-vdW-DF2": 0.32, "optB88-vdW": 0.4}, "log10_rate_constant_per_second": {"r²SCAN+rVV10": [10.5, 11.5, 12.1, 12.6], "rev-vdW-DF2": [11.7, 12.5, 13.0, "at once"], "optB88-vdW": [10.8, 11.7, 12.3, 12.8], "spread": [1.2, 1.0, 0.9, null]}}, "log10_rate_per_site_per_second_if_it_were_the_only_reaction": {"r²SCAN+rVV10": [-9.3, -5.0, -2.0, 0.2], "rev-vdW-DF2": [-8.6, -4.3, -1.5, 0.6], "optB88-vdW": [-8.5, -4.3, -1.5, 0.6], "spread": [0.8, 0.7, 0.5, 0.4]}}]}, "notes_on_the_results": {"doubts": ["In C₂H₅S* → C₂H₅* + S* nothing was followed to the gas. Its products lie where the path ended, which may be far above their lowest places. So the molecule may decompose nearly as fast as it crosses that top."]}, "run_times": ["r²SCAN+rVV10 relaxation, with the learned potential PET-MAD choosing the steps, 5 runs (214 to 220 atoms): 323 to 1,042 s each on 16 vCPUs (AMD EPYC, Intel Xeon).", "a run of the DFT code that needed more memory, 8 runs (220 atoms): 1,097 to 3,630 s each on 16 vCPUs (AMD EPYC, Intel Xeon).", "r²SCAN+rVV10 single point, with a search for lower electronic states, 11 runs (220 atoms): 435 to 1,847 s each on 32 vCPUs (AMD EPYC, Intel Xeon).", "search for the step's paths with the learned potential PET-MAD and D3(BJ), 2 runs (220 atoms): 4,689 to 5,762 s each on 32 vCPUs (AMD EPYC, Intel Xeon).", "r²SCAN+rVV10 search for saddles and their ends in the DFT code, with the learned potential PET-MAD choosing the steps, 2 runs (220 atoms): 4,865 to 11,851 s each on 16 vCPUs (AMD EPYC, Intel Xeon).", "r²SCAN+rVV10 single point, with a search for lower electronic states, 5 runs (214 to 220 atoms): 1,445 to 3,121 s each on 16 vCPUs (AMD EPYC, Intel Xeon).", "r²SCAN+rVV10 search for saddles and their ends in the DFT code, with the learned potential PET-MAD choosing the steps (220 atoms): 11,439 s on 32 vCPUs (Intel Xeon).", "rev-vdW-DF2 single point, with a search for lower electronic states, 2 runs (220 atoms): 299 to 895 s each on 16 vCPUs (AMD EPYC, Intel Xeon).", "optB88-vdW single point, with a search for lower electronic states, 2 runs (220 atoms): 586 to 1,159 s each on 16 vCPUs (AMD EPYC, Intel Xeon).", "RPBE single point, with a search for lower electronic states, 2 runs (220 atoms): 530 to 1,102 s each on 16 vCPUs (AMD EPYC, Intel Xeon).", "rev-vdW-DF2 single points on 2 structures in the DFT code, with a search for lower electronic states (220 atoms): 1,504 s on 32 vCPUs (Intel Xeon).", "optB88-vdW single points on 2 structures in the DFT code, with a search for lower electronic states (220 atoms): 1,463 s on 32 vCPUs (AMD EPYC).", "RPBE single points on 2 structures in the DFT code, with a search for lower electronic states (220 atoms): 524 s on 32 vCPUs (AMD EPYC).", "r²SCAN+rVV10 relaxation of a molecule in the DFT code, with the learned potential PET-MAD choosing the steps (6 atoms): 37 s on 8 vCPUs (Intel Xeon).", "r²SCAN+rVV10 single point of a molecule in the DFT code, with a search for lower electronic states (6 atoms): 60 s on 8 vCPUs (Intel Xeon).", "rev-vdW-DF2 single point of a molecule in the DFT code, with a search for lower electronic states (6 atoms): 32 s on 8 vCPUs (Intel Xeon).", "optB88-vdW single point of a molecule in the DFT code, with a search for lower electronic states (6 atoms): 29 s on 8 vCPUs (Intel Xeon).", "RPBE single point of a molecule in the DFT code, with a search for lower electronic states (6 atoms): 16 s on 8 vCPUs (Intel Xeon).", "rev-vdW-DF2 single points on 4 structures in the DFT code, with a search for lower electronic states (220 atoms): 3,595 s on 16 vCPUs (Intel Xeon).", "optB88-vdW single points on 4 structures in the DFT code, with a search for lower electronic states (220 atoms): 6,897 s on 16 vCPUs (Intel Xeon).", "RPBE single points on 4 structures in the DFT code, with a search for lower electronic states (220 atoms): 3,105 s on 16 vCPUs (Intel Xeon).", "r²SCAN+rVV10 force constants by finite differences in the DFT code (220 atoms): 3,030 s on 32 vCPUs (AMD EPYC).", "r²SCAN+rVV10 force constants by finite differences in the DFT code (220 atoms): 3,380 s on 16 vCPUs (Intel Xeon)."]}